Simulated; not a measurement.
{"formula": "InGa7As8", "space_group": "F-43m", "property": "band gap's change with temperature", "method": {"name": "the non-adiabatic theory of Allen, Heine and Cardona, with r²SCAN's electrons and harmonic phonons from displaced atoms in a supercell, and a learned potential's thermal expansion", "program": "VASP 6.6.1, with our DFT code for the Born charges, the electronic permittivity and the expansion's effect on the gap; UPET 0.3.1 for the learned potentials; phonopy 4.13.0 to test the phonons; and our own scripts for the force constants, the longest polar waves, Fröhlich's estimate and the expansion", "known_error": "In our tests on tetrahedral group IV, III–V and II–VI semiconductors, 12 slopes near 300 K were typically 12% off measurement, mostly too gentle, and 15 zero-point shifts 40% off (most against the values in Miglio et al., arXiv:2011.12765), mostly too large in size, but other crystals may err far more: in LiH the method missed nearly all of the gap's measured fall from 0 to 300 K."}, "notes": ["Each shift, and each change of the cell, is from the static crystal, whose atoms are at rest. A band edge's shift is positive upward in energy. The edges' wave vectors are the ground state's, and a real or warm crystal may order its valleys otherwise. Excitons, spin–orbit coupling and the phonons' anharmonicity are left out.", "The thermal expansion is by the quasi-harmonic approximation to first order, in the learned potential PET-OMAD, on a structure that the potential relaxed and DFT didn't. Its strains are put on the cell that is given, and DFT gives their effect on the gap.", "Such potentials' expansions are typically 10 to 20% off measurement, and sometimes far more.", "The phonons were calculated in one supercell, of 64 atoms and with one wave vector for its electrons, and interpolated to a mesh of 10×10×10, with a correction for longer polar waves.", "Fröhlich's binding, αħω, is what the field of the polar phonons alone would give a carrier at its band edge, and is only for comparison. Its mass is the square of the mean of √m over directions and over the edge's bands, a polar phonon's energy from the edge.", "The gap at 300 K is the ground state's gap plus the shift, so it has that gap's error."], "structure": {"cell": {"a": 11.448}, "sites": [["In", "4a", 0, 0, 0], ["Ga", "4b", 0.5, 0.5, 0.5], ["Ga", "24g", 0.0001, 0.25, 0.25], ["As", "16e", 0.1298, 0.1298, 0.1298], ["As", "16e", 0.625, 0.625, 0.625]], "relaxed_in": "r²SCAN", "starting_structure": "an ordered model of a disordered alloy, made by putting other elements into a structure from the Materials Project or the Crystallography Open Database and relaxing it with the learned potential PET-OMat"}, "values": {"slope_at_300_K_meV_per_K": -0.33, "zero_point_shift_meV": -57, "shift_at_300_K_meV": -122, "change_from_0_to_300_K_meV": -65, "band_gap_at_300_K_in_r²SCAN_eV": 0.56, "by_vibrations_at_a_fixed_lattice": {"slope_at_300_K_meV_per_K": -0.21, "zero_point_shift_meV": -30, "shift_at_300_K_meV": -78}, "by_thermal_expansion": {"slope_at_300_K_meV_per_K": -0.12, "zero_point_shift_meV": -27, "shift_at_300_K_meV": -45}, "valence_edge_at_a_fixed_lattice": {"slope_at_300_K_meV_per_K": 0.14, "zero_point_shift_meV": 20, "shift_at_300_K_meV": 49}, "conduction_edge_at_a_fixed_lattice": {"slope_at_300_K_meV_per_K": -0.08, "zero_point_shift_meV": -11, "shift_at_300_K_meV": -29}, "frohlich_coupling": {"hole": 0.16, "electron": 0.053}, "frohlich_binding_meV": {"hole": 5, "electron": 2}, "frohlich_mass_m_e": {"hole": 0.39, "electron": 0.044}, "mean_electronic_permittivity": 12.0, "mean_static_permittivity": 14.1, "mean_polar_phonon_meV": 34, "mean_phonon_meV": 22, "rms_displacement_along_one_axis_pm": {"Ga": {"0 K": 4.3, "300 K": 9.3}, "As": {"0 K": 4.0, "300 K": 8.6}, "In": {"0 K": 4.0, "300 K": 9.8}}, "volume_change_in_a_learned_potential_percent": {"0 K": 0.38, "300 K": 0.64}}, "ground_state": {"method": "r²SCAN", "program": "our DFT code", "energy_above_hull_meV_per_atom": 14, "band_gap_eV": 0.68, "magnetic_order": "none"}, "notes_on_the_results": {"notes": ["A second learned potential, PET-MAD, gives its own expansion, likewise of a structure that it relaxed, which moves the gap by −27 meV at 0 K and −52 meV at 300 K, with a slope of −0.140 meV/K.", "Halving that mesh moves the shifts at 0 and 300 K by 6 and 4 meV, and the slope by 0.01 meV/K.", "In VASP's runs for the vibrations, the gap between the wave vectors of the ground state's edges is 0.66 eV before any shift.", "The remaining notes are on the crystal's structure and ground state.", "At its size, the gap in r²SCAN is typically 20 to 40% too narrow, by our tests, and can be under half the real one."]}, "run_times": {"this_property": ["Our DFT code, r²SCAN single point, 8 runs (16 atoms, 5×5×5 k-mesh): 14 to 21 s each on 4 vCPUs (AMD EPYC), summing to 2.4 min.", "Our DFT code, r²SCAN DFPT permittivity and Born charges with their ground state (16 atoms, 5×5×5 k-mesh, 5×5×5 k-mesh for the density and further k-points of its own for the field's response): 60 s on 16 vCPUs (AMD EPYC).", "The learned potential PET-OMAD, relaxation, and quasi-harmonic phonons in supercells (16-atom unit cell): 42 s on 4 vCPUs (AMD EPYC).", "Our DFT code, r²SCAN single point with band energies, 7 runs (16 atoms, 4×4×4 k-mesh, bands at 8 k-points): 12 to 17 s each on 4 vCPUs (AMD EPYC), summing to 1.8 min.", "The learned potential PET-MAD, relaxation, and quasi-harmonic phonons in supercells (16-atom unit cell): 75 s on 4 vCPUs (AMD EPYC)."]}}